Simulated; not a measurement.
{"formula": "SrCuScTe2Se", "space_group": "Cmcm", "property": "refractive index and optical absorption", "method": {"name": "r²SCAN+rVV10 by independent particles, moved to HSE06's gap, without excitons, local fields, phonons or spin–orbit coupling", "program": "dft", "known_error": "In our tests on 54 crystals with direct gaps over 1.2 eV, it missed the refractive index measured below the gap by 3% on average, while Abbe numbers were about a quarter too high, and absorption near the edge was often only half the measured."}, "notes": ["If p, d or f levels of Te form a band edge, spin–orbit coupling mixes them, which can brighten a weak or forbidden transition, though not one that parity forbids, and can shrink the spread between polarisations.", "The onsets share the error of HSE06's gap. In our tests on 80 compounds of Cu or Ag, HSE06 missed the measured gap by 0.35 eV on average, and was usually too narrow.", "The remaining notes are on the crystal's structure and ground state.", "r²SCAN+rVV10 puts Cu's and Ag's filled d levels too high, so such a compound's gap is typically 0.6 to 1.1 eV too narrow, and can close.", "With spin–orbit coupling a gap in r²SCAN+rVV10 is usually too narrow, so it needn't be nearer the real one than the gap without."], "caution": "Some of these results are doubtful; see the notes after them.", "values": {"refractive_index_at_long_wavelengths": 2.96, "electronic_permittivity": 8.74, "refractive_index_at_589_nm": 3.43, "refractive_index_at_589_nm_by_polarisation": {"along a": 3.47, "along b": 3.37, "along c": 3.47}, "birefringence_at_long_wavelengths": 0.12, "birefringence_at_589_nm": 0.095, "abbe_number": null, "onset_of_direct_absorption_at_1_per_μm_eV": 1.54, "onset_above_band_gap_eV": 0.5, "onset_of_direct_absorption_at_10_per_μm_eV": 2.42, "direct_absorption_at_589_nm_per_μm": 5.0, "efficiency_of_an_ideal_solar_cell_0.5_μm_thick_by_direct_absorption_percent": 18.8}, "structure": {"cell": {"a": 4.16, "b": 14.126, "c": 10.426}, "sites": [["Sr", "4c", 0, 0.2655, 0.25], ["Cu", "4c", 0, 0.5246, 0.25], ["Sc", "4a", 0, 0, 0], ["Te", "8f", 0, 0.3602, 0.5564], ["Se", "4c", 0, 0.9318, 0.25]], "relaxed_in": "r²SCAN+rVV10", "starting_structure": "a calculated one from the Open Quantum Materials Database"}, "ground_state": {"method": "r²SCAN+rVV10", "program": "dft", "energy_above_hull_meV_per_atom": 16, "magnetic_order": "none"}, "notes_on_the_results": {"notes": ["Every transition is moved up by 0.61 eV, which makes the least direct gap 1.46 eV, as in HSE06. The band gap in HSE06 is 1.04 eV, and without phonons nothing is absorbed between the two.", "The transition across r²SCAN+rVV10's least direct gap, at Γ, is weak: its Kane energy 2|p|²/m is 0.27 eV, as a mean over polarisations (0.81 along a, 0.00 along b and 0.00 along c). The first transition at that point whose mean Kane energy is 1 eV or more lies 0.82 eV higher.", "Some polarisation reaches 1 per μm at 1.48 eV, and at 2.18 eV all of them do, a spread of 0.71 eV. By axis, it is first reached at 1.48 eV along a, 1.69 eV along b and 2.18 eV along c.", "Up to 8 eV, the mean ε₂, smoothed by 0.1 eV, has peaks of 10 at 3.0 eV, 9.7 at 5.4 eV and 9.0 at 6.3 eV.", "Light of 589 nm lies above the direct gap, so the index there is the real part of a complex one, which we haven't tested and which can change fast with the wavelength. The mean index rises by 0.5226 from 656 to 486 nm, for an Abbe number of 4.7, which doesn't count, since the crystal absorbs at or near those wavelengths.", "Sunlight (AM1.5G) offers 46.4 mA/cm² above the band gap of 1.04 eV, of which a film 500 nm thick on a mirror, with no reflection at its front, absorbs 27.9 by direct transitions. With only the radiative loss of a perfect absorber with that gap, a film's efficiency would be 18.8%. With so indirect a gap a real film also absorbs with a phonon's help, as silicon does, and could be far more efficient.", "Spin–orbit coupling, which is left out, narrows the least direct gap by 0.19 eV, and may move the onsets by as much. The absorption at 589 nm could then be much stronger."]}, "run_times": {"this_property": ["HSE06 single point with band energies (12 atoms, 81 k-points, bands at 3 k-points): 49 s on 16 vCPUs (AMD EPYC).", "HSE06 single point (12 atoms, 81 k-points): 2.2 min on 16 vCPUs (AMD EPYC).", "r²SCAN+rVV10 single point with independent-particle optics, 2 runs (12 atoms, 120 k-points): 50 s (1 k-point for the optics, 39 empty bands) and 15 min (76 empty bands, k·p interpolation between the k-points) on 4 vCPUs (AMD EPYC).", "Together these used 1.8 vCPU-hours."]}}